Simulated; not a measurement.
{"series": "The ions of TiCl₃₋ₙ(NMe2)ₙ, in the gas", "what_changes": "the number of Cl ligands that NMe2 replaces, n", "about": "These values are gathered from the members' own records, and the series may have further members that aren't given here. A pair of members is compared in the methods that have both. The methods disagree on it if two put it in opposite orders, each by more than any stated margin, and it's otherwise too close to tell if one is within that margin. Signs are counted likewise. A percentage is null where the mean size is within the margin. Agreement between methods doesn't show that they're right.", "quantities": [{"quantity": "the vertical ionisation energy, in eV", "methods_and_checks": ["Single points in PySCF, in a triple-zeta basis with diffuse functions (quadruple zeta for CCSD(T)), on ωB97X-D3(BJ) structures, with a shared spin–orbit shift and, unless the value is vertical, zero-point energy. A member may never have been made. The check that follows covers only the members that are marked as within it. On 24 measured vertical ionisation energies of transition metals' compounds (d⁰ and d¹⁰ halides and oxides, metallocenes and two carbonyls), ωB97M-V is off by a mean of 0.22 eV (2.3%), which passes the limit of 5% that was set beforehand, as do its trends."], "members": [{"member": "TiCl3", "note": "It's within the check. CCSD(T) is unsure, since its triples move it by 0.82 eV for this value.", "ωB97M-V": 9.45, "PBE0-D3(BJ)": 9.24, "r²SCAN-D4": 8.87, "B2GP-PLYP-D3(BJ)": 8.96, "CCSD(T)": 9.1}, {"member": "TiCl2(NMe2)", "note": "ωB97M-V is 0.38 eV from CCSD(T) for this value, so the main value is unsure. CCSD(T) is unsure, since its triples move it by 0.65 eV for this value.", "ωB97M-V": 7.96, "PBE0-D3(BJ)": 7.77, "r²SCAN-D4": 7.46, "B2GP-PLYP-D3(BJ)": 7.44, "CCSD(T)": 7.58}, {"member": "TiCl(NMe2)2", "ωB97M-V": 6.86, "PBE0-D3(BJ)": 6.66, "r²SCAN-D4": 6.39, "B2GP-PLYP-D3(BJ)": 6.31}, {"member": "Ti(NMe2)3", "ωB97M-V": 6.0, "PBE0-D3(BJ)": 5.81, "r²SCAN-D4": 5.59, "B2GP-PLYP-D3(BJ)": 5.48}], "agreement": {"margin": 0.05, "all methods": {"on_each_member's_sign": {"agree": 4, "disagree": 0}, "on_each_pair's_order": {"agree": 6, "disagree": 0}}, "PBE0-D3(BJ) against ωB97M-V": {"on_each_member's_sign": {"agree": 4, "disagree": 0}, "on_each_pair's_order": {"agree": 6, "disagree": 0}, "mean_difference": -0.198, "mean_absolute_difference_as_percent_of_the_mean_size": 2.6, "mean_absolute_difference_in_changes_between_members_as_percent_of_their_mean_size": 0.6}, "r²SCAN-D4 against ωB97M-V": {"on_each_member's_sign": {"agree": 4, "disagree": 0}, "on_each_pair's_order": {"agree": 6, "disagree": 0}, "mean_difference": -0.49, "mean_absolute_difference_as_percent_of_the_mean_size": 6.5, "mean_absolute_difference_in_changes_between_members_as_percent_of_their_mean_size": 4.7}, "B2GP-PLYP-D3(BJ) against ωB97M-V": {"on_each_member's_sign": {"agree": 4, "disagree": 0}, "on_each_pair's_order": {"agree": 6, "disagree": 0}, "mean_difference": -0.52, "mean_absolute_difference_as_percent_of_the_mean_size": 6.9, "mean_absolute_difference_in_changes_between_members_as_percent_of_their_mean_size": 1.6}, "CCSD(T) against ωB97M-V": {"on_each_member's_sign": {"agree": 2, "disagree": 0}, "on_each_pair's_order": {"agree": 1, "disagree": 0}, "mean_difference": -0.365, "mean_absolute_difference_as_percent_of_the_mean_size": 4.2, "mean_absolute_difference_in_changes_between_members_as_percent_of_their_mean_size": 2.0}}}, {"quantity": "the adiabatic ionisation energy, in eV", "methods_and_checks": ["Single points in PySCF, in a triple-zeta basis with diffuse functions (quadruple zeta for CCSD(T)), on ωB97X-D3(BJ) structures, with a shared spin–orbit shift and, unless the value is vertical, zero-point energy. A member may never have been made. Each ion has the lowest form that any start reached. Other isomers weren't searched for, and may lie lower. The check that follows covers only the members that are marked as within it. On 23 measured adiabatic ionisation energies of transition metals' compounds (small oxides, carbonyls, Cp compounds and three monofluorides), ωB97M-V is off by a mean of 0.22 eV (2.9%), which passes the limit of 5% that was set beforehand, as do its trends."], "members": [{"member": "TiCl3", "note": "CCSD(T) is unsure, since its triples move it by 0.73 eV for this value.", "ωB97M-V": 9.18, "PBE0-D3(BJ)": 8.98, "r²SCAN-D4": 8.67, "B2GP-PLYP-D3(BJ)": 8.76, "CCSD(T)": 8.86}, {"member": "TiCl2(NMe2)", "ωB97M-V": 7.77, "PBE0-D3(BJ)": 7.61, "r²SCAN-D4": 7.37, "B2GP-PLYP-D3(BJ)": 7.35, "CCSD(T)": 7.48}, {"member": "TiCl(NMe2)2", "ωB97M-V": 6.67, "PBE0-D3(BJ)": 6.51, "r²SCAN-D4": 6.29, "B2GP-PLYP-D3(BJ)": 6.21}, {"member": "Ti(NMe2)3", "ωB97M-V": 5.76, "PBE0-D3(BJ)": 5.6, "r²SCAN-D4": 5.4, "B2GP-PLYP-D3(BJ)": 5.3}], "agreement": {"margin": 0.05, "all methods": {"on_each_member's_sign": {"agree": 4, "disagree": 0}, "on_each_pair's_order": {"agree": 6, "disagree": 0}}, "PBE0-D3(BJ) against ωB97M-V": {"on_each_member's_sign": {"agree": 4, "disagree": 0}, "on_each_pair's_order": {"agree": 6, "disagree": 0}, "mean_difference": -0.17, "mean_absolute_difference_as_percent_of_the_mean_size": 2.3, "mean_absolute_difference_in_changes_between_members_as_percent_of_their_mean_size": 1.1}, "r²SCAN-D4 against ωB97M-V": {"on_each_member's_sign": {"agree": 4, "disagree": 0}, "on_each_pair's_order": {"agree": 6, "disagree": 0}, "mean_difference": -0.412, "mean_absolute_difference_as_percent_of_the_mean_size": 5.6, "mean_absolute_difference_in_changes_between_members_as_percent_of_their_mean_size": 4.1}, "B2GP-PLYP-D3(BJ) against ωB97M-V": {"on_each_member's_sign": {"agree": 4, "disagree": 0}, "on_each_pair's_order": {"agree": 6, "disagree": 0}, "mean_difference": -0.44, "mean_absolute_difference_as_percent_of_the_mean_size": 6.0, "mean_absolute_difference_in_changes_between_members_as_percent_of_their_mean_size": 1.4}, "CCSD(T) against ωB97M-V": {"on_each_member's_sign": {"agree": 2, "disagree": 0}, "on_each_pair's_order": {"agree": 1, "disagree": 0}, "mean_difference": -0.305, "mean_absolute_difference_as_percent_of_the_mean_size": 3.6, "mean_absolute_difference_in_changes_between_members_as_percent_of_their_mean_size": 2.1}}}, {"quantity": "the adiabatic electron affinity, in eV", "methods_and_checks": ["Single points in PySCF, in a triple-zeta basis with diffuse functions (quadruple zeta for CCSD(T)), on ωB97X-D3(BJ) structures, with a shared spin–orbit shift and, unless the value is vertical, zero-point energy. A member may never have been made. Each ion has the lowest form that any start reached. Other isomers weren't searched for, and may lie lower. The check that follows covers only the members that are marked as within it. On 36 measured adiabatic electron affinities of transition metals' compounds (mostly oxides and carbonyls, with only two halides), ωB97M-V is off by a mean of 0.20 eV (9.8%), which passes the limit of 12% that was set beforehand, as do its trends."], "members": [{"member": "TiCl3", "ωB97M-V": 2.18, "PBE0-D3(BJ)": 2.04, "r²SCAN-D4": 1.84, "B2GP-PLYP-D3(BJ)": 2.0, "CCSD(T)": 1.96}, {"member": "TiCl2(NMe2)", "ωB97M-V": 1.25, "PBE0-D3(BJ)": 1.15, "r²SCAN-D4": 0.99, "B2GP-PLYP-D3(BJ)": 1.06, "CCSD(T)": 1.05}, {"member": "TiCl(NMe2)2", "note": "The singlet of TiCl(NMe2)2⁻ lies too close to its triplet to be sure of its spin.", "ωB97M-V": 0.62, "PBE0-D3(BJ)": 0.58, "r²SCAN-D4": 0.47, "B2GP-PLYP-D3(BJ)": 0.45}, {"member": "Ti(NMe2)3", "note": "The singlet of Ti(NMe2)3⁻ lies too close to its triplet to be sure of its spin.", "ωB97M-V": 0.04, "PBE0-D3(BJ)": 0.08, "r²SCAN-D4": 0.01, "B2GP-PLYP-D3(BJ)": -0.04}], "agreement": {"margin": 0.05, "all methods": {"on_each_member's_sign": {"agree": 3, "disagree": 0, "too_close_to_tell": 1}, "on_each_pair's_order": {"agree": 6, "disagree": 0}}, "PBE0-D3(BJ) against ωB97M-V": {"on_each_member's_sign": {"agree": 3, "disagree": 0, "too_close_to_tell": 1}, "on_each_pair's_order": {"agree": 6, "disagree": 0}, "mean_difference": -0.06, "mean_absolute_difference_as_percent_of_the_mean_size": 7.8, "mean_absolute_difference_in_changes_between_members_as_percent_of_their_mean_size": 8.5}, "r²SCAN-D4 against ωB97M-V": {"on_each_member's_sign": {"agree": 3, "disagree": 0, "too_close_to_tell": 1}, "on_each_pair's_order": {"agree": 6, "disagree": 0}, "mean_difference": -0.195, "mean_absolute_difference_as_percent_of_the_mean_size": 19.1, "mean_absolute_difference_in_changes_between_members_as_percent_of_their_mean_size": 14.8}, "B2GP-PLYP-D3(BJ) against ωB97M-V": {"on_each_member's_sign": {"agree": 3, "disagree": 0, "too_close_to_tell": 1}, "on_each_pair's_order": {"agree": 6, "disagree": 0}, "mean_difference": -0.155, "mean_absolute_difference_as_percent_of_the_mean_size": 15.2, "mean_absolute_difference_in_changes_between_members_as_percent_of_their_mean_size": 4.8}, "CCSD(T) against ωB97M-V": {"on_each_member's_sign": {"agree": 2, "disagree": 0}, "on_each_pair's_order": {"agree": 1, "disagree": 0}, "mean_difference": -0.21, "mean_absolute_difference_as_percent_of_the_mean_size": 12.2, "mean_absolute_difference_in_changes_between_members_as_percent_of_their_mean_size": 2.2}}}, {"quantity": "the peak of the total cross section for ionisation by electrons, in Å²", "methods_and_checks": ["The binary-encounter-Bethe (BEB) model, on PySCF's Hartree–Fock orbitals with its threshold moved to DFT's ionisation energy, or on G₀W₀'s levels from ωB97X-D3(BJ). Both have core potentials beyond Ne. On 1 measured peak cross section of a transition metal's compound, BEB on Hartree–Fock's levels is off by 0.30 Å² (2.0%), but that is too few to judge."], "members": [{"member": "TiCl3", "BEB on Hartree–Fock's levels": 12.0, "BEB on G₀W₀'s levels": 13.5}, {"member": "TiCl2(NMe2)", "BEB on Hartree–Fock's levels": 16.7, "BEB on G₀W₀'s levels": 18.9}, {"member": "TiCl(NMe2)2", "BEB on Hartree–Fock's levels": 21.8, "BEB on G₀W₀'s levels": 24.9}, {"member": "Ti(NMe2)3", "BEB on Hartree–Fock's levels": 27.1, "BEB on G₀W₀'s levels": 31.2}], "agreement": {"BEB on G₀W₀'s levels against BEB on Hartree–Fock's levels": {"on_each_member's_sign": {"agree": 4, "disagree": 0}, "on_each_pair's_order": {"agree": 6, "disagree": 0}, "mean_difference": 2.72, "mean_absolute_difference_as_percent_of_the_mean_size": 14.0, "mean_absolute_difference_in_changes_between_members_as_percent_of_their_mean_size": 17.3}}}, {"quantity": "the mean static electronic polarisability, in Å³", "methods_and_checks": ["ωB97M-V without its VV10 term, in PySCF, with all electrons in x2c-TZVPPall and diffuse functions. The polarisability is the electronic part alone, from the dipole in small static fields. The check that follows covers only the members that are marked as within it. On 16 measured polarisabilities (of hydrides, halides, three metallocenes and OsO4), ωB97M-V is off by a mean of 0.31 Å³ (3.6%), which passes the limit of 6% that was set beforehand, as do its trends."], "members": [{"member": "TiCl3", "ωB97M-V": 11.4}, {"member": "TiCl2(NMe2)", "ωB97M-V": 14.9}, {"member": "TiCl(NMe2)2", "ωB97M-V": 18.6}, {"member": "Ti(NMe2)3", "ωB97M-V": 22.3}]}]}